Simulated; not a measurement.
{"subject": "A step of wet etching: the In–N bond of [In(OH)₃–NH₂]⁻, attacked in water by H₂O₂, keeping its O–O bond, with 3 further water molecules", "context": "The cluster is a free molecule that stands for one site of InN in an alkali, with no lattice to hold it. A metal starts with at most four neighbours here, fewer than it has in many solids, and so may react far more easily than its film. Its levels include its uptake of water, which is taken to be fast, so they aren't like for like with a nonmetal's. It can take up only the case's own few waters, which it shares with any second metal, so it may still have too few. The etchant is met in peroxide baths. Clusters and etchants are crossed systematically, so this needn't be a workable etch, and one step's rate isn't a film's etch rate.", "cluster_smiles": "[OH][In-:1]([OH])([OH])[NH2:2]", "etchant_smiles": "[OH:3]O", "numbered_atoms": "1 is the centre, 2 leaves it, and 3 or an atom like it attacks. Protons on N, O, S and halogens are free to move, so the names are of the starting forms.", "total_charge": -1, "method": {"search": "A learned potential (OrbMol-v2), with a correction for the solvent that we fitted to DFT, searched at random for the complexes, intermediates and saddles, with protons passing directly or by way of the other molecules. It kept only paths on which the named etchant breaks the named bond, though a water may bind the centre too, and which leave the cluster's other bonds whole. So an attack by another of the molecules, on another bond or on a capping group may be faster. Most of that search ran on a quicker network that we taught to copy the potential, which then refined the lowest. A second search tried more of the waters on each metal, and other ways of sharing them and their protons, at the minima and saddles of the likelier paths, and a third did so again at those that then seemed to decide the barrier. DFT converged those that seemed clearly lower, and ωB97M-V chose among them. B3LYP-D4 binds each of a metal's ligands about 10 kJ/mol more weakly than ωB97M-V. That, and its liking for H₃O⁺, were then allowed for in choosing those forms, the paths and the side wells. All structures are closed shells, so no path by way of radicals, or of the solid's own electrons and holes, was searched.", "structures_and_vibrations": "B3LYP-D4 in PySCF, in a C-PCM continuum of water with SMD's radii (but at least 2 Å for metals), then converged the lowest candidates, followed each saddle downhill to both its ends by relaxations in short steps, and gave the vibrations, by differences of its forces. Its basis is def2-SVP on H to F, and def2-TZVP on heavier atoms without the main groups' f functions, with diffuse functions on N, chalcogens and halogens. Every structure, vibration and energy here is from DFT or beyond. ", "energies": "Final energies are single points by PySCF, in the def2-TZVPD basis with density fitting, in SMD's continuum of water at 25 °C, with SMD18's radii for Br and I and at least 2 Å for each metal. Elements past Kr have def2's scalar-relativistic core potentials, and there is no other relativity, no spin–orbit coupling and no counterpoise correction. The second continuum is C-PCM, with 1.2 times the van der Waals radii (1.32 Å for H, and at least 2.4 Å for metals) and no surface tensions. The values in a vacuum are on the same structures. There most ions with two or more negative charges don't bind their last electrons, which only the basis holds in. CCSD(T) is a composite estimate of its basis limit in a vacuum, with ωB97M-V's solvation energy added: Hartree–Fock in quadruple zeta, MP2's correlation extrapolated from triple and quadruple zeta (both by PySCF), and Psi4's DLPNO-CCSD(T) less its local MP2 in triple zeta, with its normal cut-offs, but for a tight one on pairs and looser ones on triples. The bases are jun-cc-pV(n+d)Z for H, B to F and Al to Cl, cc-pwCVnZ for the d block, and aug-cc-pwCVnZ less its highest diffuse shell for the heavier p block, with core potentials from Cu on. The d block's outer cores and the heavier p block's d shells are correlated, and other cores are frozen. On 14 small reactions of ours, the local approximation was 0.014 eV (0.6% of their mean size) from canonical CCSD(T) on average, and at most 0.04 eV (3%), and bound every complex a little too weakly.", "charges_and_bond_orders": "Charges, Wiberg's bond orders (both in intrinsic atomic orbitals) and frontier levels are ωB97M-V's in SMD. Atoms are numbered by their lines in that point's own structure, and angles are in degrees.", "free_energies": "A free energy adds to each method's energy the zero-point and thermal terms of a rigid rotor and harmonic oscillator, with Grimme's free-rotor entropy for soft modes, at 1 mol/L. Each state is the lowest arrangement that was found for it, with no symmetry number or entropy of conformers, so values are for one bond. Changes of conformer and of hydrogen bonds, the moves of protons away from an intermediate's centre or within the reactants' and products' complexes, and a metal's uptake of water are all taken to be fast.", "barriers_and_rates": "The barrier is the largest rise in free energy along the path, from the separate reactants, their complex, or any intermediate that is reached before that rise's top. B3LYP-D4, with estimated thermal terms, judges which minima off the path are so reached. But where such a minimum seemed deep enough to raise the barrier, and its way in lay within about 30 kJ/mol of that top, ωB97M-V at 25 °C settles it for all methods. Every method's barrier is along the path that is lowest by ωB97M-V, which needn't be its own lowest. Rates are Eyring's, with no tunnelling or recrossing. The continuum is that of pure water at 25 °C at every temperature, which is a rough stand-in for a hot or concentrated bath, and its own entropy is counted in the energy. Bringing molecules together costs a gas's entropy here, so a barrier from the separate reactants probably grows too fast with temperature, by roughly 15 kJ/mol in 100 K, and these rates give no reliable activation energy."}, "known_errors": "These calculations missed their check against measurements, in every method. On 31 measured rates of molecules in water, ωB97M-V's barriers are 13 kJ/mol (17%) off on average, which is over a hundredfold in rate. It orders 49 of 53 clearly different pairs of molecules' rates rightly, but its differences are about as far off as the measured ones are large. Against 19 etch rates of Si, Ge and their compounds, each taken as one site's barrier, it's 27 kJ/mol (30%) off, and orders only 16 of 21 clear pairs rightly, so it doesn't predict selectivities. Its 22 activation energies are 30 kJ/mol (51%) too low on average. No molecule tested an oxidation, fluoride's attack on Si, or any bond of Si or Ge but Si–O, and nothing tested HfO₂, ZrO₂, a low-k film or any III–V compound but AlN. For metals, ωB97M-V's barriers are 15 kJ/mol (29%) too low on average for eight exchanges on dissolved Al and Ga. Against nine etch rates of metals' oxides they are 44 (54%) too low, and order only 8 of 14 clear pairs rightly. In our own tests, three new searches in place of the one, with an earlier and less thorough way of following them up, moved 102 barriers by 4 kJ/mol (6%) on average, 13 of them by over 10, and by at most 26. Converging and vibrating the structures again in a triple-zeta basis on every atom moved 21 smaller cases' barriers by 1.2 kJ/mol (1.4%) on average, and by at most 4. The forces leave out the grid's response. Adding it, on a finer grid, moved 34 structures' free energies by 0.3 kJ/mol on average (0.4% of a typical barrier), and by at most 3.", "separate_reactants": {"about": "The zero of every level is the cluster alone at 1 mol/L, and the etchant together with its waters at 1 mol/L, each in the continuum. Its metal has taken up no more water there, so the other levels include any that it then binds.", "cluster": {"centre": "In2", "centre's_charge": 1.53, "centre's_neighbours": [{"atoms": "In2–N1", "group": "NH₂, which leaves", "length_ang": 2.097, "bond_order": 0.7, "charge": -1.1, "hydrogen_bonds_accepted": 0}, {"atoms": "In2–O3", "group": "OH", "length_ang": 2.102, "bond_order": 0.52, "charge": -1.04, "hydrogen_bonds_accepted": 0, "angle_from_the_leaving_atom": 115}, {"atoms": "In2–O4", "group": "OH", "length_ang": 2.102, "bond_order": 0.51, "charge": -1.04, "hydrogen_bonds_accepted": 0, "angle_from_the_leaving_atom": 117}, {"atoms": "In2–O5", "group": "OH", "length_ang": 2.102, "bond_order": 0.52, "charge": -1.04, "hydrogen_bonds_accepted": 0, "angle_from_the_leaving_atom": 108}], "highest_filled_eV": -9.158, "lowest_empty_eV": 0.344}, "etchant_with_its_waters": {"molecules": "H₂O₂ + 3 H₂O", "highest_filled_eV": -10.452}}, "mechanism": "binding first: the metal takes a new group, beside its waters or in place of one, and the bond breaks afterwards", "lowest_path_found": [{"point": "the reactants' complex", "molecules": "InH₇NO₄⁻ + H₂O₂ + 2 H₂O", "free_energy_at_25_C_kJ_per_mol": {"ωB97M-V": -61.0, "PBE0-D3(BJ)": -64.0, "r²SCAN-D4": -79.7, "LC-ωPBE-D3(BJ)": -62.4, "ωB97M-V in C-PCM": -67.1}, "energy_without_thermal_terms_by_ωB97M-V_kJ_per_mol": -135.7, "centre": "In2", "centre's_charge": 1.56, "centre's_neighbours": [{"atoms": "In2–N5", "group": "NH₃, which leaves", "length_ang": 2.334, "bond_order": 0.31, "charge": -0.81, "hydrogen_bonds_accepted": 0}, {"atoms": "In2–O1", "group": "OH", "length_ang": 2.166, "bond_order": 0.42, "charge": -0.95, "hydrogen_bonds_accepted": 1, "angle_from_the_leaving_atom": 178}, {"atoms": "In2–O3", "group": "OH", "length_ang": 2.096, "bond_order": 0.55, "charge": -1.02, "hydrogen_bonds_accepted": 0, "angle_from_the_leaving_atom": 86}, {"atoms": "In2–O4", "group": "OH", "length_ang": 2.11, "bond_order": 0.49, "charge": -0.97, "hydrogen_bonds_accepted": 1, "angle_from_the_leaving_atom": 90}, {"atoms": "In2–O9", "group": "OH", "length_ang": 2.135, "bond_order": 0.42, "charge": -0.91, "hydrogen_bonds_accepted": 2, "angle_from_the_leaving_atom": 87}]}, {"point": "saddle 1", "what": "Between the two ends of its descents, In2–O6 forms, H19 moves from O9 to O3 and H20 moves from O6 to O9.", "unstable_mode_per_cm": "340i", "that_mode_mostly_changes": ["O9–H19", "O3–H19"], "free_energy_at_25_C_kJ_per_mol": {"ωB97M-V": -42.5, "PBE0-D3(BJ)": -44.4, "r²SCAN-D4": -69.2, "LC-ωPBE-D3(BJ)": -44.3, "ωB97M-V in C-PCM": -47.0}, "energy_without_thermal_terms_by_ωB97M-V_kJ_per_mol": -105.6, "centre": "In2", "centre's_charge": 1.53, "centre's_neighbours": [{"atoms": "In2–N5", "group": "NH₃, which leaves", "length_ang": 2.277, "bond_order": 0.33, "charge": -0.81, "hydrogen_bonds_accepted": 0}, {"atoms": "In2–O1", "group": "OH", "length_ang": 2.141, "bond_order": 0.45, "charge": -0.96, "hydrogen_bonds_accepted": 1, "angle_from_the_leaving_atom": 152}, {"atoms": "In2–O3", "group": "OH₂", "length_ang": 2.263, "bond_order": 0.31, "charge": -0.82, "hydrogen_bonds_accepted": 0, "angle_from_the_leaving_atom": 83}, {"atoms": "In2–O4", "group": "OH", "length_ang": 2.11, "bond_order": 0.52, "charge": -1.03, "hydrogen_bonds_accepted": 0, "angle_from_the_leaving_atom": 101}, {"atoms": "In2–O6", "group": "OH(O)", "length_ang": 2.582, "bond_order": 0.16, "charge": -0.44, "hydrogen_bonds_accepted": 1, "angle_from_the_leaving_atom": 77}, {"atoms": "In2–O8", "group": "OH", "length_ang": 2.138, "bond_order": 0.47, "charge": -0.97, "hydrogen_bonds_accepted": 1, "angle_from_the_leaving_atom": 87}], "other_changing_bonds": [{"atoms": "O3–H19", "length_ang": 1.12, "bond_order": 0.52}, {"atoms": "O6–H20", "length_ang": 1.072, "bond_order": 0.58}, {"atoms": "O9–H19", "length_ang": 1.331, "bond_order": 0.33}, {"atoms": "O9–H20", "length_ang": 1.416, "bond_order": 0.27}]}, {"point": "intermediate 1", "what": "an intermediate with the bond whole, and a new group other than water on the metal", "molecules": "InH₇NO₅⁻ + 3 H₂O", "free_energy_at_25_C_kJ_per_mol": {"ωB97M-V": -62.7, "PBE0-D3(BJ)": -63.4, "r²SCAN-D4": -80.3, "LC-ωPBE-D3(BJ)": -62.7, "ωB97M-V in C-PCM": -64.8}, "energy_without_thermal_terms_by_ωB97M-V_kJ_per_mol": -137.0, "centre": "In2", "centre's_charge": 1.54, "centre's_neighbours": [{"atoms": "In2–N5", "group": "NH₃, which leaves", "length_ang": 2.296, "bond_order": 0.33, "charge": -0.81, "hydrogen_bonds_accepted": 0}, {"atoms": "In2–O1", "group": "OH", "length_ang": 2.101, "bond_order": 0.51, "charge": -0.98, "hydrogen_bonds_accepted": 1, "angle_from_the_leaving_atom": 89}, {"atoms": "In2–O3", "group": "OH", "length_ang": 2.145, "bond_order": 0.46, "charge": -0.97, "hydrogen_bonds_accepted": 1, "angle_from_the_leaving_atom": 165}, {"atoms": "In2–O4", "group": "OH", "length_ang": 2.102, "bond_order": 0.51, "charge": -0.95, "hydrogen_bonds_accepted": 1, "angle_from_the_leaving_atom": 87}, {"atoms": "In2–O7", "group": "O(O)", "length_ang": 2.201, "bond_order": 0.37, "charge": -0.58, "hydrogen_bonds_accepted": 2, "angle_from_the_leaving_atom": 81}]}, {"point": "saddle 2", "what": "Between the two ends of its descents, In2–N5 breaks.", "unstable_mode_per_cm": "88i", "that_mode_mostly_changes": ["In2–N5"], "free_energy_at_25_C_kJ_per_mol": {"ωB97M-V": -27.9, "PBE0-D3(BJ)": -30.1, "r²SCAN-D4": -44.1, "LC-ωPBE-D3(BJ)": -26.3, "ωB97M-V in C-PCM": -32.1}, "energy_without_thermal_terms_by_ωB97M-V_kJ_per_mol": -99.7, "centre": "In2", "centre's_charge": 1.54, "centre's_neighbours": [{"atoms": "In2–N5", "group": "NH₃, which leaves", "length_ang": 2.866, "bond_order": 0.12, "charge": -0.83, "hydrogen_bonds_accepted": 1}, {"atoms": "In2–O1", "group": "OH", "length_ang": 2.088, "bond_order": 0.51, "charge": -0.95, "hydrogen_bonds_accepted": 1, "angle_from_the_leaving_atom": 72}, {"atoms": "In2–O3", "group": "OH", "length_ang": 2.069, "bond_order": 0.59, "charge": -1.0, "hydrogen_bonds_accepted": 0, "angle_from_the_leaving_atom": 78}, {"atoms": "In2–O4", "group": "OH", "length_ang": 2.097, "bond_order": 0.52, "charge": -0.96, "hydrogen_bonds_accepted": 1, "angle_from_the_leaving_atom": 168}, {"atoms": "In2–O7", "group": "O(O)", "length_ang": 2.131, "bond_order": 0.45, "charge": -0.59, "hydrogen_bonds_accepted": 1, "angle_from_the_leaving_atom": 80}]}, {"point": "the products' complex", "molecules": "InH₄O₅⁻ + NH₃ + 3 H₂O", "free_energy_at_25_C_kJ_per_mol": {"ωB97M-V": -36.8, "PBE0-D3(BJ)": -44.1, "r²SCAN-D4": -53.8, "LC-ωPBE-D3(BJ)": -38.1, "ωB97M-V in C-PCM": -41.0}, "energy_without_thermal_terms_by_ωB97M-V_kJ_per_mol": -104.1, "centre": "In2", "centre's_charge": 1.58, "centre's_neighbours": [{"atoms": "In2–N5", "group": "NH₃, which leaves", "length_ang": 4.188, "bond_order": 0, "charge": -0.82, "hydrogen_bonds_accepted": 1}, {"atoms": "In2–O1", "group": "OH", "length_ang": 2.069, "bond_order": 0.59, "charge": -1.0, "hydrogen_bonds_accepted": 0}, {"atoms": "In2–O3", "group": "OH", "length_ang": 2.078, "bond_order": 0.53, "charge": -0.96, "hydrogen_bonds_accepted": 1}, {"atoms": "In2–O4", "group": "OH", "length_ang": 2.077, "bond_order": 0.53, "charge": -0.96, "hydrogen_bonds_accepted": 1}, {"atoms": "In2–O7", "group": "O(O)", "length_ang": 2.117, "bond_order": 0.46, "charge": -0.59, "hydrogen_bonds_accepted": 1}]}], "barrier": {"at_25_C_kJ_per_mol": {"ωB97M-V": 34.8, "PBE0-D3(BJ)": 34.0, "r²SCAN-D4": 36.2, "LC-ωPBE-D3(BJ)": 36.4, "ωB97M-V in C-PCM": 35.0}, "range_over_the_methods_kJ_per_mol": 2.4, "that_range_as_percent_of_ωB97M-V's_barrier": 7, "by_ωB97M-V_it_runs": "from intermediate 1 to saddle 2", "its_parts_by_ωB97M-V_kJ_per_mol": {"energy_in_a_vacuum": 26.6, "the_continuum": 10.7, "zero_point_energy": -2.6, "thermal_enthalpy": -0.3, "minus_T_times_entropy": 0.4}, "the_same_rise_by_the_structures'_B3LYP-D4_kJ_per_mol": 34.8}, "rates": [{"celsius": 25, "barrier_by_ωB97M-V_kJ_per_mol": 34.8, "log10_of_the_rate_per_second_with_1_mol_per_L_of_etchant": {"ωB97M-V": 6.7, "PBE0-D3(BJ)": 6.8, "r²SCAN-D4": 6.5, "LC-ωPBE-D3(BJ)": 6.4, "ωB97M-V in C-PCM": 6.7}}, {"celsius": 80, "barrier_by_ωB97M-V_kJ_per_mol": 35.0, "log10_of_the_rate_per_second_with_1_mol_per_L_of_etchant": {"ωB97M-V": 7.7, "PBE0-D3(BJ)": 7.9, "r²SCAN-D4": 7.5, "LC-ωPBE-D3(BJ)": 7.5, "ωB97M-V in C-PCM": 7.7}}], "other_minima": [{"point": "intermediate 2", "what": "an intermediate with the bond whole, and a new group other than water on the metal", "molecules": "InH₉NO₆⁻ + 2 H₂O", "free_energy_at_25_C_kJ_per_mol": {"ωB97M-V": -56.1, "PBE0-D3(BJ)": -53.9, "r²SCAN-D4": -75.9, "LC-ωPBE-D3(BJ)": -54.1, "ωB97M-V in C-PCM": -64.0}, "energy_without_thermal_terms_by_ωB97M-V_kJ_per_mol": -128.8, "centre": "In2", "centre's_charge": 1.51, "centre's_neighbours": [{"atoms": "In2–N5", "group": "NH₃, which leaves", "length_ang": 2.313, "bond_order": 0.31, "charge": -0.81, "hydrogen_bonds_accepted": 0}, {"atoms": "In2–O1", "group": "OH", "length_ang": 2.152, "bond_order": 0.45, "charge": -0.97, "hydrogen_bonds_accepted": 1, "angle_from_the_leaving_atom": 167}, {"atoms": "In2–O3", "group": "OH", "length_ang": 2.118, "bond_order": 0.51, "charge": -1.04, "hydrogen_bonds_accepted": 0, "angle_from_the_leaving_atom": 90}, {"atoms": "In2–O4", "group": "OH", "length_ang": 2.168, "bond_order": 0.41, "charge": -0.96, "hydrogen_bonds_accepted": 1, "angle_from_the_leaving_atom": 84}, {"atoms": "In2–O7", "group": "OH(O)", "length_ang": 2.678, "bond_order": 0.13, "charge": -0.43, "hydrogen_bonds_accepted": 0, "angle_from_the_leaving_atom": 79}, {"atoms": "In2–O8", "group": "OH", "length_ang": 2.137, "bond_order": 0.45, "charge": -0.96, "hydrogen_bonds_accepted": 1, "angle_from_the_leaving_atom": 90}]}], "ways_into_side_wells": [{"from": "the reactants' complex", "to": "intermediate 2", "point": "saddle 3", "what": "Between the two ends of its descents, In2–O7 forms.", "unstable_mode_per_cm": "49i", "that_mode_mostly_changes": ["In2–O7"], "free_energy_at_25_C_kJ_per_mol": {"ωB97M-V": -51.3, "PBE0-D3(BJ)": -49.0, "r²SCAN-D4": -68.0, "LC-ωPBE-D3(BJ)": -50.5, "ωB97M-V in C-PCM": -56.6}, "energy_without_thermal_terms_by_ωB97M-V_kJ_per_mol": -126.0, "centre": "In2", "centre's_charge": 1.52, "centre's_neighbours": [{"atoms": "In2–N5", "group": "NH₃, which leaves", "length_ang": 2.312, "bond_order": 0.32, "charge": -0.81, "hydrogen_bonds_accepted": 0}, {"atoms": "In2–O1", "group": "OH", "length_ang": 2.149, "bond_order": 0.45, "charge": -0.96, "hydrogen_bonds_accepted": 1, "angle_from_the_leaving_atom": 164}, {"atoms": "In2–O3", "group": "OH", "length_ang": 2.164, "bond_order": 0.4, "charge": -0.92, "hydrogen_bonds_accepted": 2, "angle_from_the_leaving_atom": 82}, {"atoms": "In2–O4", "group": "OH", "length_ang": 2.122, "bond_order": 0.48, "charge": -0.99, "hydrogen_bonds_accepted": 1, "angle_from_the_leaving_atom": 90}, {"atoms": "In2–O7", "group": "OH(O)", "length_ang": 3.118, "bond_order": 0.07, "charge": -0.45, "hydrogen_bonds_accepted": 0, "angle_from_the_leaving_atom": 75}, {"atoms": "In2–O8", "group": "OH", "length_ang": 2.109, "bond_order": 0.53, "charge": -1.03, "hydrogen_bonds_accepted": 0, "angle_from_the_leaving_atom": 91}]}], "net_reaction": {"about": "That bond's reaction with the neutral reagent, between separate molecules in the continuum with no explicit water, each at 1 mol/L but for water, which is pure. Against eight measured equilibria, ωB97M-V's net reactions are 28 kJ/mol (109%) too favourable for the four in which HF replaces a borate's OH, and 6 (47%) off on average for the rest.", "smiles": "OO + [NH2][In-]([OH])([OH])[OH] >> N + O[O][In-]([OH])([OH])[OH]", "free_energy_at_25_C_kJ_per_mol": {"ωB97M-V": -44.3, "PBE0-D3(BJ)": -42.3, "r²SCAN-D4": -49.4, "LC-ωPBE-D3(BJ)": -44.4, "CCSD(T)": -44.4, "ωB97M-V in C-PCM": -44.7}, "energy_without_thermal_terms_by_ωB97M-V_kJ_per_mol": -45.7}, "other_saddles_or_held_points": {"about": "These are the structures' own B3LYP-D4 energies, with no thermal terms, above the reactants' complex. None is on the paths above.", "list": [{"between": ["the products' complex", "intermediate 2"], "is_a_saddle": true, "energy_kJ_per_mol": 55.5, "changing_bonds_ang": ["In–N 3.04"]}]}, "starts_in_the_search": 9606, "series": ["[M(OH)₃–NH₂]⁻, in which what changes is the element M", "[In(OH)₃–NH₂]⁻ with each etchant"], "structures_ang": {"the separate cluster": ["N 1.996 -0.045 0.452", "In -0.051 -0.020 -0.004", "O -0.496 0.530 -1.984", "O -1.079 -1.846 0.162", "O -0.981 1.367 1.271", "H 2.135 -0.275 1.440", "H 2.468 -0.786 -0.073", "H -0.075 1.379 -2.183", "H -1.994 -1.724 -0.134", "H -1.923 1.421 1.052"], "the reactants' complex": ["O -0.190 -0.470 -2.308", "In -1.107 -0.220 -0.361", "O -3.064 0.029 -1.070", "O -0.227 -2.054 0.197", "N -2.048 -0.030 1.767", "O 2.217 0.264 -1.914", "O 2.052 1.664 -1.575", "O 1.653 0.628 2.171", "O 0.081 1.486 0.123", "O 2.388 -1.403 0.342", "H -0.623 0.110 -2.951", "H -3.056 -0.011 -2.038", "H -0.530 -2.328 1.075", "H -2.522 0.870 1.878", "H -2.739 -0.759 1.963", "H 1.253 -0.035 -2.153", "H -1.332 -0.085 2.496", "H 1.041 1.038 1.509", "H 2.027 -0.122 1.658", "H 1.299 1.647 -0.892", "H -0.464 2.284 0.205", "H 2.450 -0.796 -0.429", "H 1.439 -1.710 0.310"], "saddle 1": ["O 1.367 -1.484 1.204", "In 0.844 -0.358 -0.540", "O -0.841 -1.836 -0.854", "O 1.981 -1.183 -2.114", "N -0.526 1.046 -1.696", "O -0.802 0.486 1.261", "O -0.375 -0.110 2.510", "O 2.105 1.330 -0.179", "O -2.685 -0.909 0.452", "O 0.351 3.043 0.913", "H 2.276 -1.266 1.460", "H -0.588 -2.705 -0.506", "H 1.556 -1.997 -2.421", "H -0.540 1.971 -1.258", "H -0.210 1.168 -2.661", "H -1.492 0.710 -1.734", "H 0.365 -0.718 2.166", "H -2.997 -1.529 1.127", "H -1.727 -1.498 -0.259", "H -1.671 -0.083 0.996", "H 2.801 1.085 0.449", "H 1.083 2.495 0.510", "H -0.276 2.340 1.175"], "intermediate 1": ["O 2.533 -0.053 -1.252", "In 0.684 -0.544 -0.381", "O -0.126 -1.759 -1.952", "O 0.496 -1.925 1.193", "N 1.047 1.054 1.227", "O -1.574 0.417 -2.172", "O -0.782 0.949 -1.063", "O -1.420 -0.947 2.756", "O 1.371 2.325 -2.185", "O -2.448 1.078 1.084", "H 2.722 -0.661 -1.982", "H -0.573 -2.530 -1.571", "H 0.254 -2.794 0.839", "H 0.184 1.268 1.734", "H 1.386 1.929 0.821", "H -1.186 -0.504 -2.259", "H 1.738 0.749 1.917", "H -2.066 -1.649 2.924", "H -0.716 -1.371 2.179", "H 1.954 1.562 -1.957", "H 0.498 2.005 -1.857", "H -2.115 0.363 1.671", "H -1.860 1.038 0.285"], "saddle 2": ["O -0.149 -1.612 0.750", "In 0.368 -0.735 -1.073", "O 2.058 -1.541 -1.952", "O -1.390 -1.112 -2.153", "N 2.406 -0.072 0.829", "O 1.588 2.022 -0.846", "O 0.324 1.392 -1.201", "O -1.511 2.025 0.669", "O -0.616 0.227 2.616", "O -3.265 0.253 -0.694", "H -0.951 -2.143 0.625", "H 1.796 -2.002 -2.764", "H -1.319 -0.732 -3.042", "H 3.259 -0.506 0.471", "H 1.895 -0.798 1.338", "H 1.965 1.365 -0.205", "H -2.611 -0.243 -1.250", "H -0.810 1.862 -0.018", "H -1.234 1.455 1.422", "H 2.700 0.606 1.538", "H -1.324 -0.101 3.189", "H -2.713 0.892 -0.191", "H -0.463 -0.501 1.944"], "the products' complex": ["O 1.602 0.370 -3.511", "In 0.491 -0.134 -1.841", "O -1.524 -0.516 -2.176", "O 1.152 -1.830 -0.841", "N 1.328 0.074 2.257", "O 1.932 1.537 0.078", "O 0.636 1.571 -0.595", "O -0.669 -2.222 1.160", "O -2.612 -0.377 0.300", "O -1.320 1.944 1.167", "H 1.668 -0.401 -4.096", "H -1.883 0.105 -2.828", "H 2.027 -1.660 -0.460", "H 0.898 0.648 2.986", "H 2.132 -0.390 2.686", "H 1.728 0.983 0.911", "H -0.566 1.839 0.517", "H 0.005 -2.114 0.440", "H -1.384 -1.593 0.911", "H 0.653 -0.659 2.018", "H -2.242 0.465 0.651", "H -1.767 2.763 0.906", "H -2.287 -0.405 -0.640"], "intermediate 2": ["O 0.782 -1.212 -1.468", "In -0.783 0.060 -0.715", "O -2.435 -0.482 -1.926", "O 0.004 1.795 -1.750", "N -2.089 1.621 0.382", "O 1.519 2.324 0.231", "O 1.007 1.170 0.939", "O -0.935 -1.261 0.958", "O 2.617 -0.867 0.402", "O 1.104 -2.279 2.253", "H 1.075 -0.875 -2.327", "H -2.179 -1.210 -2.511", "H 0.534 1.493 -2.503", "H -2.440 2.330 -0.266", "H -2.902 1.204 0.843", "H -1.552 2.110 1.102", "H 1.721 0.475 0.798", "H 0.986 2.236 -0.643", "H -1.637 -0.982 1.563", "H 2.001 -1.042 -0.376", "H 2.251 -1.454 1.105", "H 0.291 -1.915 1.773", "H 1.060 -3.239 2.137"], "saddle 3": ["O 0.873 -2.071 -0.345", "In 0.811 0.018 0.154", "O -0.831 0.211 -1.242", "O 2.454 0.866 -0.886", "N 0.108 2.131 0.777", "O -2.784 -0.018 0.428", "O -1.948 -0.432 1.534", "O 1.356 -0.422 2.143", "O -1.292 -2.940 0.850", "O 0.749 1.948 -2.755", "H 1.637 -2.482 0.085", "H -0.871 -0.598 -1.774", "H 3.015 0.163 -1.246", "H -0.041 2.720 -0.046", "H -0.780 2.086 1.283", "H 0.777 2.615 1.380", "H -1.774 -1.397 1.331", "H -2.085 0.120 -0.304", "H 1.428 0.393 2.660", "H -1.883 -3.303 0.174", "H -0.449 -2.669 0.356", "H 0.021 1.410 -2.367", "H 1.508 1.651 -2.192"]}, "run_times": ["search by a learned potential (OrbMol-v2) plus a model of solvation, 5 runs (13 to 23 atoms): 121 to 1,423 s each on 16 vCPUs (AMD EPYC, Intel Xeon).", "convergence of saddles, with the descents to their ends, by B3LYP-D4 in C-PCM water, in PySCF, 4 runs (23 atoms): 356 to 783 s each on 8 vCPUs (AMD EPYC).", "relaxation of the lowest candidates by B3LYP-D4 in C-PCM water, in PySCF, 5 runs (23 atoms): 194 to 408 s each on 8 vCPUs (AMD EPYC).", "vibrations by B3LYP-D4 in C-PCM water, in PySCF, 7 runs (23 atoms): 414 to 625 s each on 16 vCPUs (AMD EPYC, Intel Xeon).", "def2-TZVPD single points in PySCF, in four functionals in SMD water, and in ωB97M-V also in C-PCM and a vacuum, 14 runs (4 to 23 atoms): 14 to 1,119 s each on 4 vCPUs (AMD EPYC, Intel Xeon).", "search by a learned potential (OrbMol-v2) plus a model of solvation, 4 runs (4 to 10 atoms): 14 to 304 s each on 4 vCPUs (AMD EPYC, Intel Xeon).", "relaxation of the lowest candidates by B3LYP-D4 in C-PCM water, in PySCF, 5 runs (4 to 13 atoms): 19 to 130 s each on 4 vCPUs (AMD EPYC, Intel Xeon).", "vibrations by B3LYP-D4 in C-PCM water, in PySCF, 5 runs (4 to 13 atoms): 12 to 184 s each on 4 vCPUs (AMD EPYC, Intel Xeon)."]}